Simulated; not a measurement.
{"formula": "Rb2BaP2O6", "space_group": "C2/m", "property": "effective masses", "method": {"name": "r²SCAN without spin–orbit coupling or phonons, as the bare bands' conductivity masses, averaged over each edge's carriers at 300 K", "program": "The DFT code and BoltzTraP2 26.3.1", "known_error": "In our tests against HSE06 with spin–orbit coupling, r²SCAN's mean masses were 8% off for the electrons of 12 semiconductors and 13% off for the holes of nine, which were mostly too light."}, "notes": ["A carrier's mass is the harmonic mean over directions.", "The distance to the next band is the least at one k-point, among the states within 0.1 eV of the edge.", "Coordinates of k are in the reciprocal axes of the conventional cell.", "The remaining notes are on the crystal's structure and ground state.", "The gap in r²SCAN is typically 20 to 30% too narrow, by our tests."], "structure": {"cell": {"a": 10.731, "b": 6.114, "c": 7.239, "beta": 123.43}, "sites": [["Rb", "4i", 0.213, 0, 0.6946], ["Ba", "2a", 0, 0, 0], ["P", "4i", 0.4636, 0, 0.3257], ["O", "4i", 0.2924, 0, 0.1853], ["O", "8j", 0.0284, 0.2916, 0.2908]], "relaxed_in": "r²SCAN", "starting_structure": "a calculated one from the Alexandria database"}, "values": {"electron_mass_mₑ": 0.7, "electron_masses_by_direction_mₑ": {"normal to the bc plane": 0.53, "along b": 0.65, "along c": 1.2}, "electron_density_of_states_mass_mₑ": 0.73, "effective_density_of_conduction_states_at_300_K_per_cm3": 1.6e+19, "conduction_bottom_at": "Γ", "distance_to_the_next_conduction_band_eV": 0.85, "hole_mass_mₑ": 1.9, "hole_masses_by_direction_mₑ": {"along c": 1.1, "along b": 1.9, "normal to the bc plane": 9.7}, "hole_density_of_states_mass_mₑ": 2.9, "effective_density_of_valence_states_at_300_K_per_cm3": 1.2e+20, "valence_top_at": "zone-boundary point k = (0, 0, 0.5)", "distance_to_the_next_valence_band_eV": 0.55}, "ground_state": {"method": "r²SCAN", "program": "dft", "energy_above_hull_meV_per_atom": 31, "magnetic_order": "none"}, "run_times": {"this_property": ["r²SCAN single point with band energies (11 atoms, 48 k-points, bands at 85 k-points): 24 s on 4 vCPUs (Intel Xeon).", "r²SCAN single point with band energies, 4 runs (11 atoms, 48 k-points): from 7 s (bands at 255 k-points) to 11 s (bands at 320 k-points) on 16 vCPUs (Intel Xeon), summing to 35 s.", "BoltzTraP2, band interpolation and Boltzmann transport (11 atoms, 2 bands, 591 irreducible k-points): 8 s on 4 vCPUs (AMD EPYC).", "Together these used 11 vCPU-minutes."]}}